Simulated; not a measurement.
{"formula": "Cu2CdGeSe2S2", "space_group": "C2", "property": "dielectric response", "method": {"name": "r²SCAN perturbation theory, at 0 K", "program": "dft"}, "notes": ["In our tests on crystals that have gaps under 1.5 eV and no Pb or Bi, the electronic permittivity was up to 40% off.", "Our six compounds of Cu had electronic permittivities 15 to 38% too high.", "The indices and the reflectance, at normal incidence, hold well below the gap and above the vibrations, and the polarisability is by Clausius and Mossotti's relation. A single permittivity is a mean over directions, and the single index and the reflectance follow from the mean electronic permittivity. The principal indices are listed lowest first, and the birefringence is their spread.", "Tensors have x along a and y in the plane of a and b, and a Born tensor is that of the atom at its site's listed position, with a row for each direction of the field.", "The listed frequencies are harmonic, at Γ and transverse, with each degenerate set given once. Stability away from Γ wasn't calculated.", "The static permittivity is for a cell that keeps its shape, so it leaves out any part from a piezoelectric strain.", "The remaining notes are on the crystal's structure and ground state.", "r²SCAN puts Cu's and Ag's filled d levels too high, so such a compound's gap is typically 0.6 to 1.1 eV too narrow, and can close."], "caution": "Some of these results are doubtful; see the notes after them.", "values": {"static_permittivity": 12.5, "electronic_permittivity": 9.71, "ionic_permittivity": 2.81, "refractive_index": 3.12, "principal_refractive_indices": [3.049, 3.07, 3.224], "birefringence": 0.175, "reflectance_below_the_gap": 0.264, "electronic_polarisability_Å3_per_formula_unit": 30.3, "static_permittivity_tensor": [[12.3, 0, 0.1], [0, 12.7, 0], [0.1, 0, 12.6]], "electronic_permittivity_tensor": [[9.97, 0, 0.54], [0, 9.42, 0], [0.54, 0, 9.73]], "born_charges_e": [{"site": "Cu", "mean": 0.88, "tensor": [[0.76, 0.35, -0.07], [-0.01, 0.92, 0.38], [-0.04, -0.22, 0.97]]}, {"site": "Cd", "mean": 2.39, "tensor": [[2.09, 0, -0.28], [0, 2.63, 0], [-0.32, 0, 2.45]]}, {"site": "Ge", "mean": 2.78, "tensor": [[2.96, 0, 0.17], [0, 2.61, 0], [0.17, 0, 2.76]]}, {"site": "Se", "mean": -1.62, "tensor": [[-1.46, -0.21, -0.08], [-0.36, -1.63, 0.54], [0.09, 0.6, -1.76]]}, {"site": "S", "mean": -1.85, "tensor": [[-1.83, -0.57, 0.2], [-0.41, -1.91, 0.71], [0.03, 0.6, -1.81]]}], "infrared_active_frequencies_cm-1": [54, 54, 73, 76, 100, 100, 130, 148, 158, 175, 178, 183, 193, 227, 263, 265, 275, 276, 286, 335, 354], "permittivity_that_each_adds": [0.11, 0.08, 0.11, 0.03, 0.06, 0.02, 0.18, 0.14, 0.23, 0.27, 0.04, 0.01, 0.24, 0.05, 0.23, 0.1, 0.19, 0.26, 0.03, 0.17, 0.24], "other_optical_frequencies_cm-1": [], "highest_polar_longitudinal_frequency_cm-1": 368}, "structure": {"cell": {"a": 12.092, "b": 5.626, "c": 5.64, "beta": 117.02}, "sites": [["Cu", "4c", 0.2505, 0, 0.2798], ["Cd", "2a", 0, 0.4955, 0], ["Ge", "2b", 0, 0.015, 0.5], ["Se", "4c", 0.1381, 0.7775, 0.8663], ["S", "4c", 0.1313, 0.2344, 0.4021]], "relaxed_in": "r²SCAN", "starting_structure": "a calculated one from the Open Quantum Materials Database"}, "ground_state": {"method": "r²SCAN", "program": "dft", "energy_above_hull_meV_per_atom": 12, "magnetic_order": "none"}, "notes_on_the_results": {"notes": ["The k-mesh may be coarse for the vibrations. It wasn't refined further, since a small error in their forces would change the static permittivity by under 4%.", "The least direct gap is only 0.44 eV in r²SCAN, whose gaps are usually too narrow, so the electronic permittivity and the figures that follow from it may be too large. In our tests r²SCAN's ε∞ was 7% above measurement in GaAs, but 29% in Cu₂O, whose band edge has d states.", "Of the 2.81 that the ions add to the mean permittivity, 0.27 comes from the vibration at 175 cm⁻¹ (kinetic energy 73% Se and 19% Cu), 0.26 from that at 276 cm⁻¹ (76% S and 12% Ge) and 0.24 from that at 354 cm⁻¹ (72% S and 27% Ge). The lowest vibration that adds 0.1 or more is at 54 cm⁻¹ (39% Cd, 34% Cu and 19% Se), and adds 0.11. The polar vibrations' mean frequency, weighted by what each adds and taken over inverse squares, is 133 cm⁻¹.", "The lowest optical vibration's kinetic energy is 39% Cd, 34% Cu and 19% Se, and the highest one's 72% S and 27% Ge."], "on_the_method": {"known_error": "In our tests against measurements, in r²SCAN, electronic permittivities over 5, in transition metals' compounds, were typically 16% too high (12 crystals), and static ones under 20 in those compounds were 13% off (10, mostly measured at room temperature)."}}, "run_times": {"this_property": ["r²SCAN DFPT Γ-point phonons, permittivity and Born charges with their ground state (8 atoms, 240 k-points, further k-points of its own for the field's response): 2.3 min on 16 vCPUs (AMD EPYC)."]}}